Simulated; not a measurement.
{"formula": "Rb3La3HfS8", "space_group": "R-3m", "property": "band gap", "method": {"name": "HSE06, without phonons or spin–orbit coupling, but for the values that name the coupling", "program": "dft", "known_error": "In our tests on 150 semiconductors to which it gave 1 to 4 eV, HSE06 missed the measured gap by 0.3 eV on average, and was up to about 1 eV too narrow in ionic ones."}, "notes": ["The change that spin–orbit coupling makes to the gap is from HSE06 made self-consistent with it."], "values": {"band_gap_eV": 3.01, "gap_type": "direct", "valence_top_at": "Γ", "conduction_bottom_at": "Γ", "least_direct_gap_eV": 3.01, "band_gap_with_spin_orbit_eV": 2.96, "least_direct_gap_with_spin_orbit_eV": 2.96}, "structure": {"cell": {"a": 8.309, "c": 23.145}, "sites": [["Rb", "9d", 0.5, 0, 0.5], ["La", "9e", 0.5, 0, 0], ["Hf", "3a", 0, 0, 0], ["S", "6c", 0, 0, 0.2659], ["S", "18h", 0.1501, 0.8499, 0.062]], "relaxed_in": "r²SCAN+rVV10", "starting_structure": "a calculated one from the Alexandria database"}, "ground_state": {"method": "r²SCAN+rVV10", "program": "dft", "energy_above_hull_meV_per_atom": 34, "band_gap_eV": 2.49, "band_gap_with_spin_orbit_eV": 2.44, "magnetic_order": "none"}, "run_times": {"this_property": ["HSE06 single point with band energies (15 atoms, 25 k-points, bands at 4 k-points): 25 s on 16 vCPUs (AMD EPYC).", "HSE06 single point (15 atoms, 2×2×2 k-mesh): 12 s on 16 vCPUs (AMD EPYC).", "HSE06+SOC single point (15 atoms, 2×2×2 k-mesh): 37 s on 16 vCPUs (AMD EPYC).", "Together these used 20 vCPU-minutes."]}}